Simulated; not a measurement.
{"formula": "Cs3RbV2Br9", "space_group": "C2/m", "property": "magnetic ground state among collinear orders", "method": {"name": "r²SCAN+U+rVV10 (U = 1 eV on V)", "program": "dft", "known_error": "On oxides and halides with a U in our tests, it told rightly whether a magnet has a net moment or is an antiferromagnet in 158 of 184, missed measured ordered moments by 0.3 μB on average, and gave an order to 10 of 11 that really have none. Its competing phases and elements may have used any of our builds. Put on one zero, their energies agreed within 0.13 meV per atom in nine of ten, but about one magnetic run in fifty ended in another state."}, "notes": ["The moments are spins alone, and a site's is that within a sphere whose radius is about 0.4 of its atom's shortest bond.", "A label such as Br1 counts that element's sites, in the structure's order.", "In our tests on five chlorides and bromides, the gap in r²SCAN with a U was up to 1.5 eV too narrow.", "With a U, an order of the d orbitals can distort a crystal far more than it really does."], "caution": "Some of these results are doubtful; see the notes after them.", "structure": {"cell": {"a": 13.169, "b": 7.695, "c": 10.323, "beta": 90.4}, "sites": [["Cs", "2a", 0, 0, 0], ["Cs", "4i", 0.3321, 0, 0.2994], ["Rb", "2c", 0, 0, 0.5], ["V", "4i", 0.3354, 0, 0.8504], ["Br", "2b", 0, 0.5, 0], ["Br", "4e", 0.25, 0.25, 0], ["Br", "4i", 0.1765, 0, 0.7138], ["Br", "8j", 0.0871, 0.2641, 0.2886]], "relaxed_in": "r²SCAN+U+rVV10 (U = 1 eV on V)", "starting_structure": "a calculated one from the Alexandria database"}, "values": {"magnetic_order": "antiferromagnetic", "kind_of_order_is_decided_in_this_method": true, "net_moment_μB_per_formula_unit": 0.0, "site_moments_μB": {"V": [2.21, -2.21], "Br1": [0.03, -0.03]}, "list_of_orders": [{"order": "spins opposed in 1/3 of the V–V pairs at 5.40 Å and 1/3 at 8.48 Å", "energy_meV_per_magnetic_atom": -0.4}, {"order": "spins opposed in 1/3 of the V–V pairs at 5.40 Å and 2/3 at 8.48 Å", "energy_meV_per_magnetic_atom": -0.4}, {"order": "parallel spins", "energy_meV_per_magnetic_atom": 0}, {"order": "spins opposed in none of the V–V pairs at 5.40 Å and all at 8.48 Å", "energy_meV_per_magnetic_atom": 0.1}, {"order": "the ground state's order (spins opposed in 2/3 of the V–V pairs at 5.40 Å and 1/3 at 8.48 Å)", "energy_meV_per_magnetic_atom": 0.2}, {"order": "spins opposed in all of the V–V pairs at 5.40 Å and none at 8.48 Å", "energy_meV_per_magnetic_atom": 17.0}]}, "ground_state": {"method": "r²SCAN+U+rVV10", "program": "dft", "energy_above_hull_meV_per_atom": 73}, "notes_on_the_results": {"notes": ["By their coarse meshes of k-points, the list's energies can be several meV off.", "The crystal's relaxation began in space group P-3m1 with 15 atoms in the primitive cell, and didn't keep that symmetry.", "Spins are parallel out to 5.31 Å, and opposed in all of the V–V pairs at 5.43 Å and in all at 7.63 Å. The pairs that Br bridges at over 140° are V–Br–V at 5.31 Å (180°), all parallel; and V–Br–V at 5.43 Å (180°), all opposed.", "This is the lowest state found from 11 collinear starts. The list's distances and energies, per V, are from rougher runs with fewer k-points, on the structure relaxed from parallel spins. With the two compared states relaxed and with the full k-points, this state lies 5.1 meV per V below parallel spins. The order that is lowest in the list has no final run to set against this one, so the pattern of the opposed spins is in doubt. The list leaves out further states, from +0.5 up.", "The electrons with a U may settle in several states, and this is the lowest that a search found in this cell. The orbitals with a U have less symmetry than the starting structure, and the atoms were free to follow."]}}